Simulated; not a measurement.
{"formula": "C18H30N4S2", "space_group": "P-1", "property": "band gap", "method": {"name": "HSE06, without phonons or spin–orbit coupling, but for the values that name the coupling", "program": "dft", "known_error": "In our tests on crystals of molecules or rare-gas atoms, HSE06's gap was 2 to 4.6 eV narrower than our G₀W₀'s and 3.8 narrower than one measured band gap, though 0.3 above one edge of absorption."}, "notes": ["Coordinates of k are in the reciprocal axes of the conventional cell."], "structure": {"cell": {"a": 6.224, "b": 9.089, "c": 9.155, "alpha": 82.51, "beta": 75.27, "gamma": 76.26}, "sites": [["C", "2i", 0.0197, 0.2044, 0.1052], ["C", "2i", 0.0414, 0.573, 0.4938], ["C", "2i", 0.2343, 0.7247, 0.8666], ["C", "2i", 0.2714, 0.5514, 0.8961], ["C", "2i", 0.2596, 0.8426, 0.5903], ["C", "2i", 0.3389, 0.7871, 0.9738], ["C", "2i", 0.3503, 0.7616, 0.7055], ["C", "2i", 0.374, 0.2436, 0.4918], ["C", "2i", 0.42, 0.9039, 0.313], ["H", "2i", 0.0204, 0.6129, 0.6047], ["H", "2i", 0.0481, 0.0808, 0.1249], ["H", "2i", 0.1023, 0.2468, 0.1783], ["H", "2i", 0.1026, 0.2317, -0.0124], ["H", "2i", 0.0889, 0.8991, 0.5841], ["H", "2i", 0.2197, 0.5579, 0.4334], ["H", "2i", 0.1992, 0.5202, 1.0149], ["H", "2i", 0.1911, 0.5036, 0.8256], ["H", "2i", 0.2593, 0.7567, 0.0913], ["H", "2i", 0.3118, 0.9109, 0.9575], ["H", "2i", 0.2525, 0.9024, 0.2978], ["H", "2i", 0.4528, 0.5004, 0.8701], ["H", "2i", 0.4515, 0.1643, 0.7709], ["H", "2i", 0.4442, 1.0204, 0.2967], ["H", "2i", 0.5212, 0.74, 0.9544], ["N", "2i", 0.4191, 0.291, 0.347], ["N", "2i", 0.4367, 0.8371, 0.4634], ["S", "2i", 0.107, 0.2762, 0.618]], "relaxed_in": "r²SCAN+rVV10", "starting_structure": "a measured one from the Crystallography Open Database"}, "values": {"band_gap_eV": 4.82, "gap_type": "indirect", "valence_top_at": "zone-boundary point k = (0, 0.5, 0.5)", "conduction_bottom_at": "zone-boundary point k = (0.5, 0, 0)", "least_direct_gap_eV": 4.86, "least_direct_gap_at": "zone-boundary point k = (0.5, 0, 0)", "band_gap_with_spin_orbit_eV": 4.82}, "ground_state": {"method": "r²SCAN+rVV10", "program": "dft", "energy_above_hull_meV_per_atom": 133, "band_gap_eV": 3.92, "magnetic_order": "none"}, "notes_on_the_results": {"notes": ["Spin–orbit coupling doesn't change the gap in r²SCAN on this structure, and so is taken not to change HSE06's.", "The remaining notes are on the crystal's structure and ground state.", "Its volume ends 8% smaller than in the measured structure from which it began. The calculation leaves out thermal and zero-point expansion."]}, "run_times": {"this_property": ["HSE06 single point with band energies (54 atoms, 12 k-points, bands at 6 k-points): 22 s on 16 vCPUs (Intel Xeon).", "r²SCAN single point, 2 runs (54 atoms): 5 s (24 k-points) and 19 s (90 k-points) on 16 vCPUs.", "r²SCAN single point with band energies, 2 runs (54 atoms, 24 k-points): 12 s (bands at 31 k-points) and 44 s (bands at 114 k-points) on 16 vCPUs.", "r²SCAN+SOC single point with band energies (54 atoms, 24 k-points, with a search for the band edges over many further k-points): 16 s on 16 vCPUs (AMD EPYC).", "Together these used 31 vCPU-minutes.", "Of these, the runs added for a study of the band edges with spin–orbit coupling (methods run: r²SCAN, r²SCAN+SOC) used 26 vCPU-minutes.", "A calculation may also rest on runs that weren't added for it."]}}